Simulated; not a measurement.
{"formula": "ErCrO3", "space_group": "Pnma", "property": "Bader charges", "method": {"name": "r²SCAN+U (U = 1 eV on Cr), with Bader's analysis of the density", "program": "our DFT code", "known_error": "In our tests on ten compounds of lanthanides with 4f in the core, our DFT code's charge on the lanthanide was 0.03 to 0.08 e higher than VASP's, and no other element's differed by more."}, "notes": ["A Bader charge is not an oxidation state: in a salt it's usually smaller, and in an alloy it also counts how the atoms share the space.", "Our own script averages the atoms' charges, and gives any maximum of the density on a bond between two like atoms of a non-metal or metalloid to those atoms.", "The remaining notes are on the crystal's structure and ground state.", "Er is calculated as trivalent, with its 4f electrons held in the core, so their moment and levels are left out. Its PAW file is pslibrary's, regenerated with an added f projector that was set by agreement with VASP.", "In our tests on oxides, the gap in r²SCAN with a U missed measured ones by 0.5 eV on average, and was about as often too wide as too narrow.", "r²SCAN+U can choose the wrong magnetic order, or give one to a crystal that really has none."], "caution": "The crystal's structure or ground state is in some doubt; see the notes after the results.", "structure": {"cell": {"a": 5.515, "b": 7.496, "c": 5.191}, "sites": [["Er", "4c", 0.0709, 0.25, 0.4799], ["Cr", "4a", 0, 0, 0], ["O", "4c", 0.4602, 0.25, 0.6134], ["O", "8d", 0.1964, 0.5574, 0.6908]], "relaxed_in": "r²SCAN+U (U = 1 eV on Cr)", "starting_structure": "a measured one from the Crystallography Open Database"}, "values": {"mean_charges_e": {"Er": 2.2, "Cr": 1.85, "O": -1.35}, "mean_basin_volumes_Å3": {"Er": 12.1, "Cr": 7.4, "O": 11.4}}, "ground_state": {"method": "r²SCAN+U", "program": "our DFT code", "energy_above_hull_meV_per_atom": 0, "magnetic_order_without_4f_moments": "antiferromagnetic"}, "notes_on_the_results": {"notes": ["The remaining notes are on the crystal's structure and ground state.", "Learned potentials relaxed some other structures of this formula and put them higher, and DFT didn't calculate them, so one may still be lower."]}, "run_times": {"this_property": ["Our DFT code, r²SCAN+U single point with Bader charges (20 atoms, 200 k-points, spin-polarised): 40 s on 16 vCPUs (AMD EPYC)."]}}